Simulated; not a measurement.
{"formula": "Mg6MnO8", "space_group": "Fm-3m", "property": "quasiparticle band gap", "method": {"name": "G₀W₀ from r²SCAN, without phonons or spin–orbit coupling, but for the values that name the coupling", "program": "VASP 6.6.1", "known_error": "In our tests on 16 magnetic insulators of 3d metals, G₀W₀ from r²SCAN missed the measured gap, mostly an optical one, by 0.35 eV on average and by 1.1 at worst, and was usually too narrow."}, "notes": ["The d orbitals of Mn are filled as in the ground state, but neither r²SCAN nor G₀W₀ has a U.", "Whether the gap is direct is judged in the zone of the magnetic cell, which is twice as large as the crystal's primitive cell and folds its bands.", "Excitations within a partly filled d shell can absorb light far below this gap.", "VASP gives the quasiparticle levels, in the ground state's magnetic order, and our own scripts extrapolate them in k-points and basis and interpolate them between k-points.", "The remaining notes are on the crystal's structure and ground state.", "r²SCAN+U can choose the wrong magnetic order, or give one to a crystal that really has none."], "caution": "Some of these results are doubtful; see the notes after them.", "values": {"band_gap_eV": 5.31, "gap_type": "indirect, but nearly direct", "least_direct_gap_eV": 5.35, "numerical_error_eV": 0.19, "band_gap_with_spin_orbit_eV": 5.31, "band_gap_in_r²SCAN_eV": 3.26, "quasiparticle_weight_at_valence_top": 0.74, "quasiparticle_weight_at_conduction_bottom": 0.75}, "structure": {"cell": {"a": 8.368}, "sites": [["Mg", "24d", 0, 0.25, 0.25], ["Mn", "4a", 0, 0, 0], ["O", "8c", 0.25, 0.25, 0.25], ["O", "24e", 0.2287, 0, 0]], "relaxed_in": "r²SCAN+U (U = 1.7 eV on Mn)", "starting_structure": "a calculated one from the Open Quantum Materials Database"}, "ground_state": {"method": "r²SCAN+U", "program": "our DFT code", "energy_above_hull_meV_per_atom": 0, "band_gap_eV": 3.28, "magnetic_order": "antiferromagnetic"}, "notes_on_the_results": {"notes": ["Other k-points, in another valley or along a flat band, lie so near an edge in energy that whether the gap is direct is too close to tell.", "By their charge within the atoms' spheres, at the nearest k-points that were calculated, the states at the top are 50% Mn d and 36% O p, and those at the bottom 58% Mn d and 21% O p. In these runs r²SCAN's own gap is 3.26 eV, and these two states lie 3.32 eV apart in it. The electrons' permittivity ε∞, in the RPA on r²SCAN's orbitals, is 3.2 on the finest mesh, and 3.4 on the one before. The quasiparticles' weights Z are 0.74 at the top and 0.75 at the bottom.", "Convergence: meshes of 2 and 8 k-points, with the screening and the empty bands cut off at 100 eV, put the two edge states 5.55 eV apart. Extrapolating the mesh changes that by +0.01 eV, and extrapolating the basis by −0.25 eV. These steps are numerical, and only their sum is G₀W₀'s gap. The basis's effect was found on a coarse mesh, in the chemical cell with parallel spins, with cutoffs of up to 370 eV, and carried to these states by a fit on their orbitals. The gap's numerical error is about ±0.19 eV, mostly from the basis.", "With spin–orbit coupling and the spins along c, the gap is 5.31 eV. The shifts are those of like states in PBEsol+U, at the edges' k-points and others near them in energy. They are found in a fixed potential, so any reordering of the d orbitals is left out. Self-consistent r²SCAN+U was tried first, but didn't finish, or didn't reach this state or find its like levels."]}, "run_times": {"this_property": ["VASP, G₀W₀@r²SCAN quasiparticle energies with ground states in r²SCAN+U and r²SCAN, 2 runs (100 eV screening cutoff, spin-polarised): 5.2 min (15 atoms, 4 k-points, 400 bands) and 6.7 min (30 atoms, 2 k-points, 784 bands) on 16 vCPUs (Intel Xeon).", "VASP, G₀W₀@r²SCAN quasiparticle energies with ground states in r²SCAN+U and r²SCAN, 3 runs (spin-polarised): from 10 min (15 atoms, 4 k-points, 1,472 bands, 260 eV screening cutoff) to 51 min (15 atoms, 4 k-points, 2,432 bands, 370 eV screening cutoff) on 32 vCPUs, summing to 93 min.", "VASP, r²SCAN+U band energies with and without spin–orbit coupling, including ground states in r²SCAN+U and r²SCAN, with its SCF unconverged (30 atoms, 2 k-points, spin-polarised): 35 min on 16 vCPUs (Intel Xeon).", "VASP, PBEsol+U band energies with and without spin–orbit coupling, including ground states in r²SCAN+U, r²SCAN and PBEsol+U (30 atoms, 2 k-points, spin-polarised): 5.7 min on 16 vCPUs (Intel Xeon).", "Together these used 64 vCPU-hours."]}}